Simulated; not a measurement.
{"subject": "Diffusion of one Mo adatom on two layers of pseudomorphic Nb on Ta(110)", "series": ["Adatoms on two layers of pseudomorphic Nb on Ta(110), in which the adatom changes", "Mo adatoms on Ta(110), with a pseudomorphic cap beneath them, in which the cap changes"], "substrate": "The cell has Nb₃₂Ta₄₈ and one adatom, in 11.41 × 11.41 Å at 109°, and is 24.8 Å high. It was cut from the bcc crystal (a = 3.294 Å in r²SCAN+rVV10), with close-packed rows along x, and its lowest 32 atoms are held. The added element's arrangement is a chosen model, begun on the sites that continue the metal's own stacking, and wasn't compared with others, such as mixed, clustered or misfitted ones. The clean slab was relaxed in each semilocal method, also from one random shake, which found nothing lower by over 0.02 eV. No other reconstruction was tried, whatever the real face does.", "method": {"r²SCAN+rVV10": "Plane-wave PAW in the DFT code, with a cutoff of 450 eV (the middle of a smooth one), 3 × 3 k-points centred on Γ, Gaussian smearing of 0.15 eV extrapolated to zero, and a dipole correction. Sites and saddles were run without spin, unless a test of each found a lower magnetic state. Each site and saddle is converged to 0.03 eV/Å on DFT's own forces, and each saddle's DFT curvature along its path is negative or nearly zero, unless a doubt says otherwise. Forces had an SCF tolerance of 1e-6 eV an atom, which is looser than the default. Each energy had the default, and the program's search for lower electronic states.", "PBEsol": "Converged in the same way at its own lattice constant (-0.4%), with a cutoff of 420 eV. Its points began at r²SCAN+rVV10's, and it had no search of its own for other sites or paths.", "RPBE": "Converged in the same way at its own lattice constant (+1.4%), with a cutoff of 420 eV. Its points began at r²SCAN+rVV10's, and it had no search of its own for other sites or paths.", "search": "The learned potential PET-MAD-S v1.6.0 and then PET-OMat-S v1.0.0, corrected to this case's 11 r²SCAN+rVV10 points, proposed the structures. From 6 unlike places it found 1 site and traced 2 paths between sites, and 1 exchange with one surface atom, of which DFT followed the lowest if it came within about 0.6 eV of the hops. Every energy here is DFT's, but which sites a saddle joins, and the stability of each point in other directions, rest on that corrected potential. An exchange that DFT didn't follow can still end far below the adatom's lowest site.", "left_out": "The energies have no zero-point or thermal part, and no spin–orbit coupling. The cell is neutral, and the surface has no defects but those named."}, "known_errors": ["No measurement on a strained, capped, alloyed or partly covered metal was compared. Against 87 measured barriers on flat faces, mostly of metals, r²SCAN+rVV10's median error is 26% (0.08 eV), more often too high than too low, which misses our mark of 20%. Between cases that share an adatom or a substrate and differ by over 0.1 eV, it has the right order in 169 of 186 pairs, with a mean error of 47% of the mean difference. The measurements have errors too, and those of different laboratories sometimes differ severalfold. On the 67 that all three have, the median errors are 25% in r²SCAN+rVV10, 26% in PBEsol and 19% in RPBE.", "Against 26 measured adsorption energies of metal atoms, nearly all on metals, r²SCAN+rVV10's median error is 26% (0.53 eV; always guessing the measured median gives 15%), and it binds too strongly in 21. That misses our mark of 10%.", "A harder search from other starts, begun on another potential, was made for 24 random cases of this sort. It changed none of 31 barriers by over 0.03 eV, and 2 more had a value in only one of the searches. Rearranged structures are only met by chance, and it met one over 0.1 eV below the usual search's lowest in 1 of those cases. In one its lowest site was 1.6 eV (20%) higher.", "In 15 random cases on flat metals, two more layers with a finer k-mesh and more vacuum changed barriers by a mean of 0.01 eV (2% of their mean size) and at most 0.03 eV, and adsorption energies by a mean of 0.04 eV (1% or less of their mean size) and at most 0.14 eV. In 1 case the larger cell gave no barrier. In one more the two cells' lowest sites were unlike structures, 2.8 eV apart.", "In 11 random cases on flat metals, a wider cell changed barriers by a mean of 0.01 eV (3% of their mean size) and at most 0.07 eV, and adsorption energies by a mean of 0.04 eV (1% of their mean size) and at most 0.11 eV. In one more the two cells' lowest sites were unlike structures, 1.1 eV apart."], "meanings": "An adsorption energy is from the clean slab and the free atom, and is negative where the atom binds. A barrier for hopping is the highest saddle on the lowest route that was found from the adatom's lowest site to a copy of it, less that site's energy. A structure counts as rearranged, and not as a site, if an atom of the slab has left its place, or if the adatom lies over 2 Å below where it would touch the slab from above (by covalent radii).", "energies_eV": {"barrier for hopping, in the easiest direction": {"r²SCAN+rVV10": 0.364, "PBEsol": 0.394, "RPBE": 0.35}, "adsorption energy": {"r²SCAN+rVV10": -4.276, "PBEsol": -5.376, "RPBE": -4.196}}, "agreement_between_methods": ["The barrier for hopping spans 0.044 eV among these 3 methods, or 12% of their mean size.", "The adsorption energy spans 1.180 eV among these 3 methods, or 26% of their mean size.", "They agree on the sign of each energy that more than one of them gives."], "rates_per_second": {"about": "At 25, 100, 250 and 400 °C, for crossing one copy of that saddle from the site that its barrier counts from, by transition-state theory with no tunnelling or recrossing. Every method takes r²SCAN+rVV10's prefactors, which treat the adatom alone, on a held slab, as a quantum harmonic oscillator. The prefactors haven't been checked against measurements, and an error of 0.1 eV in a barrier changes a rate 49-fold at 25 °C and 5.6-fold at 400 °C.", "hopping, in the easiest direction": {"prefactor": "1.8e12, 1.8e12, 1.8e12, 1.8e12 (from vibrations of 1.7, 3.4 and 6.3 THz at the site, and 3.2 and 6.3 THz across the saddle)", "r²SCAN+rVV10": "1.2e6, 2.1e7, 5.5e8, 3.3e9", "PBEsol": "3.9e5, 8.4e6, 2.8e8, 2.0e9", "RPBE": "2.1e6, 3.3e7, 7.5e8, 4.2e9", "fastest_over_slowest": "5.5, 3.9, 2.7, 2.1"}}, "routes_in_r²SCAN+rVV10": {"barrier for hopping, in the easiest direction": "Routes of this height span the whole plane. On the corrected potential one of them has 1 move, of 2.9 Å, and advances by (-2.9, 0.0) Å."}, "sites_and_saddles_in_r²SCAN+rVV10": {"lowest site": {"place": "a long bridge (the lattice's own site)", "nearest_neighbours_A": "2 Nb at 2.40, 2 Nb at 2.85", "height_over_the_clean_slab's_outermost_atom_A": 1.63, "most_displaced_atom_of_the_slab": "Nb, by 0.12 Å", "adatom's_Bader_charge_e": -0.5, "adatom's_Hirshfeld_moment_muB": 0.0, "change_in_the_work_function_eV": -0.29, "atoms_around_the_adatom_A": "Mo 0.00 0.00 0.00; Nb 0.96 1.36 -1.73; Nb -0.96 -1.36 -1.73; Nb 1.95 -1.38 -1.54; Nb -1.96 1.38 -1.54; Nb 0.00 0.00 -3.97"}, "saddle of the hop": {"energy_over_the_lowest_site_eV": 0.364, "place": "a short bridge", "nearest_neighbours_A": "2 Nb at 2.35", "height_over_the_clean_slab's_outermost_atom_A": 1.73, "most_displaced_atom_of_the_slab": "Nb, by 0.18 Å", "adatom's_Bader_charge_e": -0.43, "adatom's_Hirshfeld_moment_muB": 0.0, "change_in_the_work_function_eV": -0.28, "adatom's_rough_share_of_the_motion_along_the_path": 0.84, "atoms_around_the_adatom_A": "Mo 0.00 0.00 0.00; Nb 1.52 -0.04 -1.80; Nb -1.52 0.04 -1.80; Nb 0.42 2.59 -1.65; Nb -0.42 -2.59 -1.65; Nb 2.46 -2.79 -1.71; Nb -2.46 2.79 -1.71"}}, "clean_surface": {"work_function_eV": {"r²SCAN+rVV10": 4.66, "PBEsol": 4.59, "RPBE": 4.33}, "top_layer's_d_band_centre_from_the_Fermi_level_eV": {"r²SCAN+rVV10": {"Nb": 0.97}}}, "free_atom": {"moment_muB": {"r²SCAN+rVV10": 6.0, "PBEsol": 6.0, "RPBE": 6.0}}, "run_times": ["r²SCAN+rVV10 relaxation of a bulk metal in the DFT code (1 atoms): 12 s on 8 vCPUs (AMD EPYC).", "r²SCAN+rVV10 relaxation of a clean slab (80 atoms): 1,027 s on 16 vCPUs (AMD EPYC).", "search for sites and paths on the learned potential PET-MAD-S v1.6.0 (81 atoms): 344 s on 8 vCPUs (AMD EPYC).", "r²SCAN+rVV10 single points that steer the search in the DFT code, 3 runs (81 atoms): 86 to 2,260 s each on 16 vCPUs (AMD EPYC, AMD EPYC 9755, Intel Xeon).", "search for sites and paths on the learned potential PET-OMat-S v1.0.0, corrected to the DFT points so far, 3 runs (81 atoms): 113 to 235 s each on 8 vCPUs (AMD EPYC).", "r²SCAN+rVV10 points that settle a minimum, and its search for lower states, in the DFT code (81 atoms): 2,260 s on 16 vCPUs (Intel Xeon).", "r²SCAN+rVV10 points that settle a saddle, and its search for lower states, in the DFT code (81 atoms): 5,529 s on 16 vCPUs (Intel Xeon).", "r²SCAN+rVV10 single point of a clean slab, with the search for lower states, in the DFT code (80 atoms): 1,069 s on 16 vCPUs (AMD EPYC 9R45).", "r²SCAN+rVV10 states of a free atom in the DFT code (1 atoms): 25 s on 8 vCPUs (AMD EPYC).", "r²SCAN+rVV10 single points for the adatom's vibrations in the DFT code, 2 runs (81 atoms): 532 to 1,398 s each on 16 vCPUs (AMD EPYC, Intel Xeon).", "PBEsol relaxation of a bulk metal in the DFT code (1 atoms): 8 s on 8 vCPUs (AMD EPYC).", "PBEsol relaxation of a clean slab, 2 runs (80 atoms): 47 to 523 s each on 16 vCPUs (AMD EPYC).", "PBEsol single point of a clean slab, with the search for lower states, in the DFT code (80 atoms): 716 s on 16 vCPUs (AMD EPYC).", "PBEsol states of a free atom in the DFT code (1 atoms): 10 s on 8 vCPUs (AMD EPYC).", "PBEsol points that settle a minimum, and its search for lower states, in the DFT code (81 atoms): 460 s on 16 vCPUs (AMD EPYC 9R45).", "PBEsol points that settle a saddle, and its search for lower states, in the DFT code (81 atoms): 704 s on 16 vCPUs (Intel Xeon).", "RPBE relaxation of a bulk metal in the DFT code (1 atoms): 9 s on 8 vCPUs (AMD EPYC).", "RPBE relaxation of a clean slab, 2 runs (80 atoms): 53 to 563 s each on 16 vCPUs (AMD EPYC).", "RPBE single point of a clean slab, with the search for lower states, in the DFT code (80 atoms): 1,137 s on 16 vCPUs (AMD EPYC).", "RPBE states of a free atom in the DFT code (1 atoms): 9 s on 8 vCPUs (AMD EPYC).", "RPBE points that settle a minimum, and its search for lower states, in the DFT code (81 atoms): 1,362 s on 16 vCPUs (AMD EPYC 9755).", "RPBE points that settle a saddle, and its search for lower states, in the DFT code (81 atoms): 1,640 s on 16 vCPUs (Intel Xeon Platinum 8488C)."]}